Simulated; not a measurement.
{"formula": "CuInF6", "space_group": "R-3", "property": "band gap and magnetic moments under pressure", "method": {"name": "r²SCAN, from cells of slightly less and more volume with the shape and atoms relaxed, at 0 K", "program": "dft", "known_error": "In our tests of r²SCAN on nine mostly stiff crystals without moments, the gap's dE/d ln V was on average 1.0 eV from the measured one and its dE/dP 7 meV per GPa, though a soft crystal's error per GPa can be many times that, and those tests say nothing of a magnet's slopes."}, "notes": ["The remaining notes are on the crystal's structure and ground state.", "r²SCAN can choose the wrong magnetic order, or give one to a crystal that really has none."], "caution": "Some of these results are doubtful; see the notes after them.", "values": {"gap_slope_with_pressure_meV_per_GPa": 26.4, "gap_slope_with_log_volume_eV": -0.92, "least_direct_gap_slope_with_log_volume_eV": -1.42, "log_moment_slope_with_log_volume": -0.08, "hydrostatic_bulk_modulus_GPa": 34.8}, "structure": {"cell": {"a": 5.01, "c": 13.77}, "sites": [["Cu", "3a", 0, 0, 0], ["In", "3b", 0, 0, 0.5], ["F", "18f", 0.0216, 0.3663, 0.7462]], "relaxed_in": "r²SCAN", "starting_structure": "a calculated one, made by putting other elements into a structure from the Materials Project or the Crystallography Open Database and relaxing it with the learned potential PET-OMat"}, "ground_state": {"method": "r²SCAN", "program": "dft", "energy_above_hull_meV_per_atom": 9, "band_gap_eV": 2.11, "magnetic_order": "antiferromagnetic"}, "notes_on_the_results": {"notes": ["With 2% less and more volume (steps of 0.02 in ln V), and the shape and atoms relaxed, in the same magnetic order, the pressure changes by +0.76 and −0.63 GPa, which is a bulk modulus of 34.8 GPa. Each 1% of volume changes a by 0.52% and c by −0.03%.", "The r²SCAN gap changes by +16 meV when squeezed and by −21 meV when stretched, so dE/d ln V is −0.92 eV and dE/dP is 26.4 meV per GPa.", "The least direct gap changes by +26 meV when squeezed and by −31 meV when stretched, so its dE/d ln V is −1.42 eV and its dE/dP is 40.8 meV per GPa.", "The integral of the spin density's size, which is 0.26 μB per atom, changes by +0.15% when squeezed and by −0.16% when stretched, so d ln m/d ln V is −0.08.", "A slope of under 1 eV in the volume is within the method's error, so even its sign is unsure.", "The remaining notes are on the crystal's structure and ground state.", "Without a U, the gap in r²SCAN of a compound with moments on an open d shell can be several times too narrow."]}, "run_times": {"this_property": ["r²SCAN relaxation in a fixed cell, 5 runs (16 atoms, 242 k-points, spin-polarised): from 13 s to 21 s (both of those: 3 steps) on 16 vCPUs (AMD EPYC), summing to 84 s.", "r²SCAN single point with band energies, 3 runs (16 atoms, 242 k-points, bands at 33 k-points, spin-polarised): 11 to 15 s each on 16 vCPUs (AMD EPYC), summing to 37 s.", "Together these used 32 vCPU-minutes."]}}